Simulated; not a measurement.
{"formula": "BaLaMnSnO6", "space_group": "Cm", "property": "electronic permittivity and Born charges", "method": {"name": "HSE06 perturbation theory, with the ions held, on the structure from r²SCAN+U (U = 1.7 eV on Mn), in its magnetic order", "program": "dft", "known_error": "In our tests of HSE06 on 15 magnetic insulators, beside four in which it gave no value or didn't finish, the electronic permittivity was typically 6% from the measured one, and no crystal's mean error was much over 10%, except in two compounds of Eu, whose values were 20 and 51% too high."}, "notes": ["The indices and the reflectance, at normal incidence, hold well below the gap and above the vibrations, and the polarisability is by Clausius and Mossotti's relation. A single permittivity is a mean over directions, and the single index and the reflectance follow from the mean electronic permittivity. The principal indices are listed lowest first, and the birefringence is their spread.", "Tensors have x along a and y in the plane of a and b, and a Born tensor is that of the atom at its site's listed position, with a row for each direction of the field. An element's sites are numbered in the structure's order.", "The values leave out spin–orbit coupling.", "The remaining notes are on the crystal's structure and ground state.", "In our tests on oxides, the gap in r²SCAN with a U missed measured ones by 0.5 eV on average, and was about as often too wide as too narrow.", "r²SCAN+U can choose the wrong magnetic order, or give one to a crystal that really has none."], "caution": "Some of these results are doubtful; see the notes after them.", "values": {"electronic_permittivity": 4.66, "refractive_index": 2.16, "principal_refractive_indices": [2.089, 2.176, 2.207], "birefringence": 0.119, "reflectance_below_the_gap": 0.134, "electronic_polarisability_Å3_per_formula_unit": 17.5, "electronic_permittivity_tensor": [[4.68, 0, -0.25], [0, 4.74, 0], [-0.25, 0, 4.56]], "born_charges_e": [{"site": "Ba", "mean": 2.73, "tensor": [[2.75, 0, -0.16], [0, 2.67, 0], [-0.16, 0, 2.78]]}, {"site": "La", "mean": 4.22, "tensor": [[4.38, 0, -0.18], [0, 4.16, 0], [-0.2, 0, 4.13]]}, {"site": "Mn", "mean": 3.54, "tensor": [[3.57, 0, -0.48], [0, 3.83, 0], [-0.6, 0, 3.23]]}, {"site": "Sn", "mean": 4.58, "tensor": [[4.1, 0, -0.55], [0, 4.83, 0], [-0.26, 0, 4.82]]}, {"site": "O1", "mean": -2.45, "tensor": [[-2.63, 0, -0.18], [0, -2.35, 0], [-0.27, 0, -2.37]]}, {"site": "O2", "mean": -2.49, "tensor": [[-2.79, 0, 0.22], [0, -2.02, 0], [0.11, 0, -2.65]]}, {"site": "O3", "mean": -2.5, "tensor": [[-2.46, -0.36, 0.4], [-0.4, -2.71, 0.75], [0.37, 0.7, -2.34]]}, {"site": "O4", "mean": -2.57, "tensor": [[-2.23, 0.6, 0.26], [0.64, -2.86, -0.6], [0.32, -0.62, -2.63]]}]}, "structure": {"cell": {"a": 10.02, "b": 5.616, "c": 5.641, "beta": 122.98}, "sites": [["Ba", "2a", 0, 0, 0], ["La", "2a", 0.495, 0, 0.4756], ["Mn", "2a", 0.7513, 0, 0.2525], ["Sn", "2a", 0.2482, 0, 0.7442], ["O", "2a", 0.0096, 0, 0.5492], ["O", "2a", 0.4839, 0, 0.89], ["O", "4b", 0.2105, 0.2702, 0.4616], ["O", "4b", 0.2858, 0.244, 0.0557]], "relaxed_in": "r²SCAN+U (U = 1.7 eV on Mn)", "starting_structure": "a calculated one from the Alexandria database"}, "ground_state": {"method": "r²SCAN+U", "program": "dft", "energy_above_hull_meV_per_atom": 61, "magnetic_order": "ferromagnetic"}, "notes_on_the_results": {"notes": ["Where the gap without exact exchange is narrow or closed, as it is here, HSE06's electronic permittivity can be far off.", "The structure's stability wasn't tested in HSE06. In r²SCAN+U a vibration at Γ is imaginary, at 61i cm⁻¹.", "The remaining notes are on the crystal's structure and ground state.", "The gap depends on the magnetic order: on the k-points of the final runs in r²SCAN+U, an order with opposed spins at +3.3 meV per Mn has a gap about 0.4 eV wider than the given order's."]}, "run_times": {"this_property": ["HSE06 single point (10 atoms, 4×4×4 k-mesh, spin-polarised): 94 s on 16 vCPUs (AMD EPYC).", "HSE06 DFPT permittivity and Born charges with their ground state (10 atoms, 4×4×4 k-mesh, further k-points of its own for the field's response, spin-polarised): 2.9 min on 32 vCPUs (AMD EPYC).", "Together these used 1.9 vCPU-hours."]}}